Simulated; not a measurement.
{"material": "amorphous SiO₂/largely crystalline HfO₂ with an oxide layer of 50% Ba and 50% Po", "family": "dipole layers between amorphous silica and largely crystalline hafnia", "design": {"dopant": "Ba", "codopant": "Po", "share": 50}, "added_cations_1e14_per_cm2": {"Ba": 3.63, "Po": 3.63}, "method": "Learned potentials made this structure. NEP89 quenched the two films, and PET-MAD relaxed them, and then, with every mass set to 25 u, melted the middle of the stack at 5000 K, held it at 3200 K for 4.5 ps, cooled it to 1400 K in 9 ps and then to 100 K, and relaxed it. r²SCAN at 500 eV (PAW, Γ point, dipole correction) then relaxed it for up to 12 steps, towards 0.12 eV/Å. Atoms tagged 0 stayed where the potentials put them, and those tagged 2 moved as one body. The undoped stacks' and crystalline oxides' values were calculated beforehand in the DFT code, with the same PAW files. A threshold shift is the vacuum step of a blank, which is the same stack with a layer of HfO₂, less this stack's.", "check_against_measurements": "This method missed its check: for six elements, differences between mean shifts were 0.32 V off, where 0.25 was allowed and predicting no change gives 0.44. That supports a large change's direction, and not its size. The other quantities are unchecked. No measured shift was compared for Ba. No measured shift was compared for Po.", "limits": "There is no silicon channel, gate metal or fixed charge, and the layer was put at the interface by hand. The potentials have no explicit long-range electrostatics. PET-MAD's energies favour large dipoles more than r²SCAN's do, so it probably exaggerates differences between layers. The slab's free faces can set its gap. The melt's height is fixed by an assumed volume for each oxide, which the added thickness mostly repeats.", "note": "This is one small glass. Its step scatters from glass to glass by 0.6 to 1.2 V, depending on the layer, so only the mean of many is a prediction. A state's shares are as the DFT code divides it among the atoms, and another division would give other shares.", "zero_of_the_shifts": "The blank only adds HfO₂ to HfO₂, which should shift nothing, yet its vacuum step lies 0.26 ± 0.05 V from that of the stack with no layer, for an unknown cause. So the zero of these shifts is unsure by about that much, and those from the blank were mostly more negative than the measured ones.", "threshold_shift_of_all_cells_V": {"mean": -1.152, "standard_error": 0.073, "cells": 127, "mean_from_the_stack_with_no_layer": -0.888}, "r2SCAN": {"vacuum_step_hafnia_less_silica_eV": -0.785, "slab_gap_eV": 3.081, "highest_filled_state_shares": {"Si": 0.0, "O": 0.92, "Hf": 0.04, "Po": 0.03, "Ba": 0.0}, "lowest_empty_state_shares": {"Si": 0.01, "O": 0.48, "Hf": 0.04, "Po": 0.43, "Ba": 0.04}, "threshold_shift_V": -0.611, "largest_force_left_eV_per_angstrom": 0.503, "dopants": {"Ba": {"effective_coordination_number": 5.52, "oxygen_bond_angstrom": 2.734, "share_of_its_oxygens_on_Si": 0.35, "share_of_its_oxygens_on_Hf": 0.61}, "Po": {"effective_coordination_number": 4.02, "oxygen_bond_angstrom": 2.112, "share_of_its_oxygens_on_Si": 0.18, "share_of_its_oxygens_on_Hf": 0.76}}, "Si_O_Si_bridges": 44, "oxygens_on_one_Si": 9, "O_O_bonds": 0}, "structure_from_the_learned_potentials": {"cell_angstrom": [10.5, 10.5, 30.0], "elements": "Si O O Si O O O O O O O O O O Si O O O O Si O Si O Si O O O Si O O Si O Si Si O O O O O Si O O Si Si Si Si Si O O O O O O Si Si O O O Si Si Si Si O O O O O O Si Si O O O O Hf O O Hf Hf O O Hf O O O O O Hf Hf O O Hf Hf O O Hf O O O O O Hf O O O Hf Hf Hf O O Hf O O O Hf O O O O O O O O Hf O Hf Hf Hf Hf O O O O O O O O Hf Hf Hf Hf O O O O Po O O O Po O Ba Ba O O O O Po O Po Ba Ba O O", "tags": "10011111001101001000000010101101100110010001010000011001001111001111100122122122222111111222112121112121222112121222112211221121211122121222111111111111111111111111", "positions_angstrom": [[5.527, 5.106, 10.079], [6.033, 1.217, 6.508], [3.886, 8.082, 8.824], [3.058, 3.435, 11.244], [2.368, 6.089, 16.608], [10.289, 8.467, 11.749], [10.326, 0.682, 9.916], [6.54, 3.859, 10.238], [4.447, 2.524, 8.235], [1.002, 2.716, 5.471], [4.155, 1.791, 17.19], [7.676, 1.984, 11.279], [8.086, 0.843, 8.194], [1.473, 7.671, 9.955], [3.244, 1.565, 8.764], [6.092, 9.52, 8.04], [1.796, 4.358, 11.599], [9.304, 9.105, 8.243], [6.905, 5.936, 6.237], [1.547, 9.244, 6.075], [5.449, 5.414, 8.487], [9.769, 4.477, 8.704], [0.288, 3.91, 7.604], [2.596, 6.413, 6.198], [6.014, 4.651, 18.811], [10.462, 9.365, 5.796], [8.101, 9.994, 10.422], [6.982, 0.121, 7.21], [6.488, 8.348, 18.728], [4.158, 4.508, 10.737], [2.14, 1.703, 6.086], [8.743, 4.534, 11.578], [2.838, 1.172, 13.078], [4.805, 9.402, 9.011], [7.857, 9.764, 6.142], [8.864, 3.266, 9.251], [1.56, 0.808, 12.094], [8.753, 5.523, 8.014], [1.642, 5.239, 5.6], [1.981, 4.718, 17.341], [5.622, 3.816, 6.335], [9.032, 7.354, 6.179], [8.516, 5.862, 6.45], [7.967, 0.482, 11.753], [4.952, 2.414, 6.684], [0.131, 1.212, 11.497], [9.152, 8.893, 6.608], [4.192, 6.049, 6.178], [2.104, 0.169, 5.534], [2.278, 7.878, 5.493], [9.487, 4.816, 5.589], [2.806, 2.233, 10.154], [2.421, 7.405, 12.338], [5.515, 5.344, 6.851], [2.284, 7.912, 8.575], [5.232, 9.471, 10.596], [2.138, 6.531, 7.753], [2.01, 1.713, 7.722], [9.062, 10.475, 9.184], [0.994, 7.478, 11.547], [0.12, 4.513, 11.436], [8.018, 3.399, 10.627], [3.814, 0.082, 8.602], [1.738, 9.137, 7.679], [0.051, 5.163, 9.896], [10.444, 2.825, 11.467], [6.12, 6.292, 10.957], [4.017, 0.138, 12.657], [5.268, 9.712, 12.244], [0.465, 4.179, 6.014], [3.65, 2.209, 5.736], [5.372, 8.462, 13.227], [7.303, 10.047, 24.462], [2.056, 3.036, 24.48], [7.441, 8.429, 20.441], [2.056, 10.04, 24.468], [4.499, 6.533, 24.529], [2.534, 7.934, 20.226], [5.928, 3.036, 22.988], [9.743, 3.04, 24.526], [7.303, 3.043, 24.456], [0.683, 10.041, 22.996], [9.745, 6.543, 24.52], [1.558, 7.76, 14.926], [10.145, 1.524, 17.783], [8.536, 2.791, 20.054], [0.775, 3.046, 20.875], [4.732, 3.002, 18.92], [7.396, 4.604, 20.366], [2.055, 6.543, 24.478], [4.499, 3.03, 24.524], [0.685, 3.042, 23.005], [2.176, 4.619, 20.366], [3.463, 3.096, 20.537], [10.068, 4.79, 22.71], [5.584, 8.169, 15.248], [2.092, 8.288, 22.516], [0.842, 10.462, 20.866], [6.319, 10.007, 20.965], [8.662, 0.162, 19.868], [7.34, 8.29, 22.511], [10.249, 6.679, 18.987], [10.066, 8.292, 22.704], [0.91, 6.465, 20.812], [2.095, 4.793, 22.523], [8.598, 8.291, 24.093], [3.347, 1.283, 24.101], [7.03, 1.282, 20.253], [9.203, 8.127, 19.721], [7.341, 4.798, 22.507], [2.873, 0.954, 20.612], [4.498, 10.033, 24.526], [1.22, 3.683, 16.386], [9.744, 10.041, 24.519], [8.594, 1.291, 24.09], [7.338, 1.291, 22.504], [6.667, 1.5, 18.185], [6.487, 6.562, 20.716], [10.067, 1.294, 22.706], [4.812, 1.284, 22.704], [8.745, 5.367, 19.181], [9.701, 6.961, 16.946], [4.817, 4.787, 22.713], [3.347, 8.283, 24.102], [6.09, 3.066, 20.845], [5.288, 6.73, 18.623], [8.595, 4.79, 24.093], [10.314, 1.443, 19.863], [5.929, 10.036, 22.994], [3.948, 9.109, 16.049], [4.78, 1.137, 19.741], [8.671, 4.961, 14.892], [2.091, 1.295, 22.516], [4.815, 8.284, 22.711], [3.556, 6.174, 20.248], [7.305, 6.542, 24.472], [1.139, 9.864, 16.716], [0.686, 6.541, 23.001], [5.934, 6.537, 22.999], [3.35, 4.784, 24.106], [2.313, 8.212, 16.814], [3.713, 7.964, 18.436], [3.447, 9.602, 20.633], [1.262, 8.018, 18.64], [3.254, 4.216, 18.234], [1.699, 1.377, 16.742], [6.483, 9.84, 16.139], [1.86, 1.348, 18.953], [5.655, 6.772, 16.724], [9.425, 6.796, 14.897], [9.433, 0.575, 12.427], [8.897, 9.687, 17.376], [8.911, 3.705, 17.192], [0.975, 4.975, 18.636], [2.395, 1.196, 14.6], [4.377, 6.439, 14.443], [0.194, 6.038, 12.202], [5.177, 0.006, 17.641], [3.468, 2.657, 12.614], [2.45, 6.188, 14.017], [6.408, 5.265, 13.319], [8.443, 7.3, 10.455], [6.7, 10.484, 12.561], [7.568, 7.565, 14.691]]}, "structure_after_r2SCAN": {"cell_angstrom": [10.5, 10.5, 30.0], "elements": "Si O O Si O O O O O O O O O O Si O O O O Si O Si O Si O O O Si O O Si O Si Si O O O O O Si O O Si Si Si Si Si O O O O O O Si Si O O O Si Si Si Si O O O O O O Si Si O O O O Hf O O Hf Hf O O Hf O O O O O Hf Hf O O Hf Hf O O Hf O O O O O Hf O O O Hf Hf Hf O O Hf O O O Hf O O O O O O O O Hf O Hf Hf Hf Hf O O O O O O O O Hf Hf Hf Hf O O O O Po O O O Po O Ba Ba O O O O Po O Po Ba Ba O O", "tags": "10011111001101001000000010101101100110010001010000011001001111001111100122122122222111111222112121112121222112121222112211221121211122121222111111111111111111111111", "positions_angstrom": [[5.493, 5.056, 10.062], [6.033, 1.217, 6.508], [3.886, 8.082, 8.824], [3.025, 3.378, 11.218], [2.444, 5.751, 16.326], [10.327, 8.475, 11.781], [10.307, 0.671, 9.916], [6.52, 3.809, 10.196], [4.447, 2.524, 8.235], [1.002, 2.716, 5.471], [3.946, 1.076, 16.926], [7.647, 2.007, 11.325], [8.086, 0.843, 8.194], [1.452, 7.682, 9.933], [3.244, 1.565, 8.764], [6.092, 9.52, 8.04], [1.772, 4.286, 11.616], [9.304, 9.105, 8.243], [6.905, 5.936, 6.237], [1.547, 9.244, 6.075], [5.449, 5.414, 8.487], [9.769, 4.477, 8.704], [0.288, 3.91, 7.604], [2.596, 6.413, 6.198], [5.994, 4.204, 18.53], [10.462, 9.365, 5.796], [8.089, 10.015, 10.428], [6.982, 0.121, 7.21], [6.438, 7.95, 18.483], [4.124, 4.413, 10.676], [2.14, 1.703, 6.086], [8.722, 4.526, 11.547], [2.872, 1.093, 12.984], [4.805, 9.402, 9.011], [7.857, 9.764, 6.142], [8.871, 3.248, 9.24], [1.539, 0.806, 12.069], [8.753, 5.523, 8.014], [1.642, 5.239, 5.6], [2.013, 4.327, 16.959], [5.622, 3.816, 6.335], [9.032, 7.354, 6.179], [8.516, 5.862, 6.45], [7.953, 0.491, 11.753], [4.952, 2.414, 6.684], [0.106, 1.196, 11.486], [9.152, 8.893, 6.608], [4.192, 6.049, 6.178], [2.104, 0.169, 5.534], [2.278, 7.878, 5.493], [9.487, 4.816, 5.589], [2.759, 2.179, 10.154], [2.434, 7.287, 12.254], [5.515, 5.344, 6.851], [2.284, 7.912, 8.575], [5.321, 9.428, 10.55], [2.138, 6.531, 7.753], [2.01, 1.713, 7.722], [9.05, 10.453, 9.176], [0.996, 7.468, 11.518], [0.095, 4.484, 11.409], [8.008, 3.389, 10.595], [3.814, 0.082, 8.602], [1.738, 9.137, 7.679], [0.088, 5.126, 9.885], [10.398, 2.805, 11.482], [6.023, 6.162, 11.055], [4.019, 0.091, 12.462], [5.29, 9.662, 12.182], [0.465, 4.179, 6.014], [3.65, 2.209, 5.736], [5.398, 8.385, 13.099], [7.216, 9.596, 24.189], [1.968, 2.585, 24.207], [7.449, 8.081, 20.17], [1.968, 9.589, 24.195], [4.411, 6.082, 24.256], [2.434, 7.5, 19.961], [5.84, 2.585, 22.715], [9.655, 2.589, 24.253], [7.215, 2.592, 24.183], [0.595, 9.59, 22.723], [9.657, 6.092, 24.247], [1.474, 7.485, 14.776], [9.956, 1.036, 17.663], [8.446, 2.258, 19.913], [0.709, 2.605, 20.609], [4.718, 2.513, 18.546], [7.316, 4.156, 20.123], [1.967, 6.092, 24.205], [4.411, 2.58, 24.251], [0.597, 2.591, 22.732], [2.103, 4.17, 20.154], [3.419, 2.705, 20.14], [9.98, 4.34, 22.437], [5.673, 7.716, 14.998], [2.004, 7.837, 22.243], [0.716, 9.982, 20.599], [6.173, 9.554, 20.705], [8.461, -0.414, 19.606], [7.252, 7.839, 22.238], [10.192, 6.112, 18.709], [9.978, 7.841, 22.431], [0.848, 6.023, 20.545], [2.007, 4.342, 22.25], [8.51, 7.84, 23.82], [3.26, 0.832, 23.828], [6.885, 0.827, 20.009], [9.16, 7.581, 19.392], [7.254, 4.347, 22.234], [2.796, 0.543, 20.34], [4.41, 9.582, 24.253], [1.118, 3.438, 15.976], [9.657, 9.59, 24.246], [8.507, 0.84, 23.817], [7.25, 0.84, 22.231], [6.464, 1.304, 17.946], [6.463, 6.13, 20.394], [9.979, 0.843, 22.433], [4.724, 0.833, 22.432], [8.804, 4.731, 18.985], [9.5, 6.377, 16.714], [4.729, 4.336, 22.44], [3.259, 7.832, 23.829], [5.995, 2.634, 20.584], [5.262, 6.289, 18.409], [8.507, 4.34, 23.82], [10.173, 0.979, 19.65], [5.841, 9.586, 22.721], [4.057, 8.707, 15.876], [4.678, 0.671, 19.472], [8.285, 4.278, 14.8], [2.003, 0.845, 22.243], [4.727, 7.834, 22.438], [3.487, 5.725, 19.887], [7.217, 6.091, 24.199], [1.361, 9.593, 16.542], [0.598, 6.09, 22.728], [5.846, 6.086, 22.726], [3.262, 4.333, 23.833], [2.335, 7.852, 16.615], [3.729, 7.64, 18.231], [3.312, 9.176, 20.381], [1.198, 7.525, 18.321], [3.358, 3.627, 17.568], [1.803, 1.097, 16.551], [6.587, 9.35, 15.966], [1.764, 0.96, 18.725], [5.666, 6.338, 16.507], [9.266, 5.988, 14.755], [9.414, 0.575, 12.44], [9.076, 9.165, 17.108], [8.517, 2.971, 17.035], [1.133, 4.561, 18.354], [2.54, 0.996, 14.51], [4.372, 6.18, 14.152], [0.167, 5.993, 12.18], [5.16, -0.639, 17.419], [3.499, 2.608, 12.584], [2.409, 5.986, 13.842], [6.14, 4.538, 13.235], [8.254, 7.32, 10.873], [6.687, 10.485, 12.564], [7.548, 6.961, 14.278]]}, "run_times": ["melt and quench of 2 cells with the learned potential PET-MAD, 64 runs (164 atoms): 2,503 to 6,316 s each on 4 vCPUs (AMD EPYC, Intel Xeon).", "r²SCAN relaxation, 127 runs (164 atoms): 469 to 2,619 s each on 16 vCPUs (AMD EPYC, Intel Xeon).", "HSE06 single point, 4 runs (164 atoms): 750 to 1,124 s each on 16 vCPUs (AMD EPYC, Intel Xeon)."]}